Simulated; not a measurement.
{"formula": "Ce3Os", "space_group": "Pnma", "property": "Bader charges", "method": {"name": "r²SCAN, with Bader's analysis of the density", "program": "our DFT code", "known_error": "In our tests on over 100 crystals, our DFT code's and VASP's mean charges of an element differed by 0.01 e in the median, and by about 0.3 e at most, in perchlorates, where our DFT code's match a calculation with all the electrons."}, "notes": ["A Bader charge is not an oxidation state: in a salt it's usually smaller, and in an alloy it also counts how the atoms share the space.", "Our own script averages the atoms' charges, and gives any maximum of the density on a bond between two like atoms of a non-metal or metalloid to those atoms.", "Electrons between the atoms, as in an electride, count as an atom's unless the density has a maximum there.", "The values leave out spin–orbit coupling.", "The remaining notes are on the crystal's structure and ground state.", "r²SCAN leaves the 4f electron of trivalent Ce at the Fermi level, which can make an insulator a metal. A partly filled 4f shell has several states in r²SCAN, and a calculation can end in one that is up to 0.1 eV per atom above the lowest.", "r²SCAN can give a metal moments that are too large, or that the real one lacks, and can choose the wrong order."], "structure": {"cell": {"a": 7.2, "b": 9.82, "c": 6.395}, "sites": [["Ce", "4c", 0.0573, 0.25, 0.1373], ["Ce", "8d", 0.165, 0.0654, 0.6613], ["Os", "4c", 0.374, 0.25, 0.9549]], "relaxed_in": "r²SCAN", "starting_structure": "a calculated one from the Materials Project"}, "values": {"mean_charges_e": {"Ce": 0.69, "Os": -2.08}, "mean_basin_volumes_Å3": {"Ce": 27.6, "Os": 30.4}}, "ground_state": {"method": "r²SCAN", "program": "our DFT code", "energy_above_hull_meV_per_atom": 16, "magnetic_order": "ferromagnetic"}, "run_times": {"this_property": ["Our DFT code, r²SCAN single point with Bader charges (16 atoms, 200 k-points, spin-polarised): 13 min on 16 vCPUs (AMD EPYC)."]}}